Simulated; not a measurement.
{"formula": "Mg3Ga2Se6", "space_group": "R3", "property": "effective masses", "method": {"name": "r²SCAN+rVV10 without spin–orbit coupling or phonons, as the bare bands' conductivity masses, averaged over each edge's carriers at 300 K", "program": "The DFT code and BoltzTraP2 26.3.1", "known_error": "In our tests against HSE06 with spin–orbit coupling, r²SCAN's mean masses were 8% off for the electrons of 12 semiconductors and 13% off for the holes of nine, which were mostly too light."}, "notes": ["A carrier's mass is the harmonic mean over directions.", "The distance to the next band is the least at one k-point, among the states within 0.1 eV of the edge.", "Coordinates of k are in the reciprocal axes of the conventional cell.", "The remaining notes are on the crystal's structure and ground state.", "The gap in r²SCAN+rVV10 is typically 20 to 30% too narrow, by our tests."], "values": {"electron_mass_mₑ": 0.27, "electron_masses_by_direction_mₑ": {"in the ab plane": 0.26, "along c": 0.29}, "electron_density_of_states_mass_mₑ": 0.26, "effective_density_of_conduction_states_at_300_K_per_cm3": 3.3e+18, "conduction_bottom_at": "Γ", "distance_to_the_next_conduction_band_eV": 1.42, "hole_mass_mₑ": 1.5, "hole_masses_by_direction_mₑ": {"in the ab plane": 4.3, "along c": 0.66}, "hole_density_of_states_mass_mₑ": 4.5, "effective_density_of_valence_states_at_300_K_per_cm3": 2.4e+20, "valence_top_at": "near k = (0.16, 0.06, 0)", "distance_to_the_next_valence_band_eV": 0.23}, "structure": {"cell": {"a": 7.1, "c": 19.692}, "sites": [["Mg", "9b", 0.0051, 0.3132, 0], ["Ga", "3a", 0, 0, 0.1685], ["Ga", "3a", 0, 0, 0.5043], ["Se", "3a", 0, 0, 0.2913], ["Se", "3a", 0, 0, 0.628], ["Se", "3a", 0, 0, 0.9449], ["Se", "9b", 0.0167, 0.3346, 0.1316]], "relaxed_in": "r²SCAN+rVV10", "starting_structure": "a calculated one, made by putting other elements into a structure from the Materials Project or the Crystallography Open Database and relaxing it with the learned potential PET-OMat"}, "ground_state": {"method": "r²SCAN+rVV10", "program": "dft", "energy_above_hull_meV_per_atom": 55, "magnetic_order": "none"}, "run_times": {"this_property": ["r²SCAN+rVV10 single point with band energies, 6 runs (11 atoms, 50 k-points): from 9 s (bands at 40 k-points) to 53 s (bands at 320 k-points) on 16 vCPUs, summing to 2.8 min.", "r²SCAN+rVV10 single point with band energies (11 atoms, 50 k-points, bands at 1 k-point): 12 s on 4 vCPUs (AMD EPYC).", "BoltzTraP2, band interpolation and Boltzmann transport (11 atoms, 4 bands, 537 irreducible k-points): 27 s on 4 vCPUs (AMD EPYC).", "Together these used 47 vCPU-minutes."]}}